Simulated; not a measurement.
{"subject": "ZnO with Mo on 2.08% of the Zn sites (8.8×10²⁰ cm⁻³)", "series": ["Dopants on 2.08% of the Zn sites of ZnO (8.8×10²⁰ cm⁻³)", "Mo on Zn in ZnO"], "host": {"name": "ZnO", "space_group": "P6_3mc", "conventional_vectors_ang": {"a": [3.235, 0.0, 0.0], "b": [-1.618, 2.802, 0.0], "c": [0.0, 0.0, 5.212]}, "about": "Its lattice was relaxed beforehand in our DFT code, with r²SCAN.", "conduction_edge_at": "Γ", "valence_edge_at": "Γ"}, "cell": {"about": "One neutral dopant in a periodic cell with the undoped lattice, so the dopants form an ordered array, all of them substitutional, with no pairs, clusters or compensating defects. It doesn't show whether so much can be dissolved, or how much of it would be active in a real sample. In particular, one neutral dopant can't form a negative DX centre by taking another's electron.", "formula": "Zn47O48Mo", "nearest_dopants_apart_ang": 10.4, "vectors_ang": [[0.0, 0.0, -10.423], [-9.706, -5.604, 0.0], [-9.706, 5.604, 0.0]]}, "structure": {"method": "r²SCAN in VASP 6.6.1 (our patched build), on a k-mesh of 3×3×3, through Γ, with our own optimiser. PBEsol first relaxed 7 starts with no symmetry in a cell of 72 atoms: the dopant on its site, with its neighbours moved out or in, with a bond broken in either of two ways, and shaken. r²SCAN then relaxed the lowest few there, each with the symmetry that it nearly had, and the best once more with no symmetry and a bond stretched. That search was repeated in a cell of 32 atoms, where free electrons cost more, and its best form, if new, was tried too. The lowest, and up to five others that might be lower at this concentration, were then relaxed in this cell. A form with less symmetry is taken only if it's lower by about 0.03 eV. In r²SCAN, a dopant whose valence differs from the replaced atom's began with a moment, and unless one is given lost it, or was lower without it. A hybrid's own relaxation, which wasn't run, might trap a carrier that this leaves free.", "known_error": "The search can miss a lower form for a dopant with two or more spare electrons. ", "site": "Zn site, beside 4 O", "point_group": "3m", "keeps_the_site's_symmetry": true, "dopant's_move_ang": 0.27, "bonds_ang": ["O 1.921", "O 1.921", "O 1.921", "O 2.017"], "moment_bohr_magnetons": 2.02, "the_replaced_atom's_bonds_ang": ["O 1.971", "O 1.971", "O 1.971", "O 1.978"], "atoms_near_the_dopant_ang": ["Mo 0.000 0.000 0.000", "O -1.639 -0.946 -0.332", "O 0.000 1.892 -0.332", "O 1.638 -0.946 -0.332", "O 0.000 0.000 2.017", "O 0.000 0.000 -2.685", "Zn -1.703 -0.983 -2.423", "Zn 0.000 1.966 -2.423", "Zn 1.703 -0.983 -2.423", "Zn -3.334 0.026 0.320", "Zn 1.644 -2.901 0.320", "Zn -1.644 -2.901 0.320", "Zn 1.690 2.874 0.320", "Zn -1.690 2.874 0.320", "Zn 3.334 0.026 0.320", "Zn -1.614 -0.932 2.907", "Zn 0.000 1.864 2.907", "Zn 1.614 -0.932 2.907", "O 0.000 -3.707 -0.359", "O 3.210 1.853 -0.359", "O -3.210 1.853 -0.359", "O -3.220 -0.003 2.268", "O 1.612 -2.787 2.268", "O -1.613 -2.787 2.268", "O 1.607 2.790 2.268", "O -1.607 2.790 2.268", "O 3.220 -0.003 2.268"]}, "lattice_strain": {"method": "r²SCAN in VASP 6.6.1 (our patched build): the doped cell's stress, less the undoped cell's and corrected for the plane waves' cutoff and the forces left on its atoms, over the host's stiffness. This is the strain that would free the cell, to first order, averaged over the dopant's orientations. It includes the free carriers' own effect. The bands below are at the undoped lattice, and the gap's further change is the undoped host's under this strain, in r²SCAN.", "known_error": "Against measured lattices, for 17 dopants in Si, Ge, diamond, GaAs, GaSb and two oxides, the median error in the strain over the dopants' density was 0.25 Å³, or 9%, with every sign right, which passed our check. In those oxides, Nb's in SrTiO₃ was 1% too large, and Sn's in In₂O₃ 37% too small. It has no layered host.", "mean_linear_strain_percent": 0.319, "by_axis_percent": {"across c": 0.489, "along c": -0.021}, "linear_strain_over_the_dopants'_density_ang3": 3.62, "gap's_further_change_eV": -0.008}, "bands": {"method": "Each method is a self-consistent run in VASP 6.6.1 (our patched build) on the structure above, with a Gaussian smearing of 0.08 eV and no spin–orbit coupling. Our own script unfolds its orbitals by projecting them on the host's Bloch states. A doped cell's band edge is where most of the weight of the host's edge state has gone, so the dopant's own states may lie in the gap beyond it. Where the dopant splits degenerate states, an edge or valley is the mean of those that fold onto one k-point of the cell. Changes are from the same cell with no dopant, and an edge's own shift is against the mean potential at the cores of the host's atoms beyond the dopant's neighbours. A share on an atom is that of the weight within all the atoms' spheres. Carriers count as free where over half of their orbital (or 35%, if that gives a whole number of them) lies on the host's few states nearest the edge, or nearly all on its nearest dozen, and the edge itself holds some. Two filled orbitals that share one such state evenly count as one. The plane waves reach 430 eV, with the PAW files Mo_sv, O_GW and Zn_GW. The undoped host's Fermi surface for that many carriers comes from fine k-meshes of its primitive cell, in the same method, at 0 K, and gives the rigid bands' values. The unfolded band's shift and slope at one pair of k-points then give the values with the dopant, and those with the same carriers in a uniform background in its place. Those points lie away from the array's Bragg planes, on HSE06's surface for the nearest of 0.5, 1, 2 or 3 carriers in the cell. An ordered array also slows an orbital just by mixing in the host's states that it folds nearby, as a random alloy wouldn't. So the slope is divided by that which the same mixture of up to 14 of the nearest would have in the rigid bands. The Fermi level and the edges keep the array's repulsion between those states, except among nearly level ones, whose mean is taken. The optical mass is ne²/ε₀ωp², with ωp unscreened, so a measured plasma edge lies lower by about √ε∞. It has no enhancement by phonons. None of these functionals has the carriers' dynamical screening, which narrows a real doped crystal's gap, and only the hybrid has part of their exchange. The absorption edge is the lowest vertical transition that the carriers don't block, whether or not it's allowed, with no excitons or band tails. The band that holds no carriers is taken to shift as its edge does. The array folds host states near the conduction edge onto each other, and the dopant's self-consistent potential mixes them. The scattering potential is the root-mean-square matrix element between those that first become nearly level, about 1.05 eV from the edge and 0.60 Å⁻¹ apart, times the cell's volume. Where a second band is nearly level at the same wavevector, the mean includes the element with it too, which may be zero by symmetry. In the Born approximation the rate of scattering between them goes as its square. It isn't a mobility, and says nothing of scattering between other states. It's left out where the dopant mixes them strongly with further levels. Levels are from the doped cell's valence edge, and their ranges are over the k-points that were run. The dopant's own are the states with over a quarter of their weight on it, within the energies that were looked at.", "known_error": "The masses missed our check against measured plasma energies: for 10 pairs of host and dopant, HSE06's median error was 32%, and the meta-GGAs' 19 to 34%. In HSE06, Mo in In₂O₃ got no mass, and counts as a miss. P in Ge was within 1%, Sn in In₂O₃ about 10% too light, C in GaAs 45% too heavy, and Nb in SrTiO₃ 65% too light. Two labs' masses for Al in ZnO themselves differ by a factor of 1.8. The rise of the absorption edge, or of the Fermi level over the valence edge, missed our check: for 10 donors in oxides and GaN, HSE06's was always above the measured one, by a median of 0.24 eV, or 82%, and the meta-GGAs' by 0.23 to 0.29 eV. It had the right order in 39 of the 41 pairs of one lab's samples that differ by over 0.05 eV. The gap's narrowing by carriers missed our check: for Si in β-Ga₂O₃ and Zn in GaAs, HSE06 gave only about 12% of that inferred from measurements, and the meta-GGAs about 5%. Which of a dopant's carriers are bound, and its own levels, weren't checked against measurements, and one dopant in a cell can't be a mixture of charge states. Mo on 6.25% of In₂O₃'s In sites has no free electrons here in HSE06, though measured Mo-doped films have 2 to 5×10²⁰ cm⁻³. In our tests on F in ZnO and Al in Si, a cutoff of 620 eV with finer grids moved the meta-GGAs' change of gap, Fermi level and mass by at most 1%. For Al in 54 atoms of Si, a finer k-mesh moved HSE06's by 3%, 1% and under 1%. The array's shape matters. For 147 dopants in two shapes of cell, scaled to one concentration, r²SCAN's change of gap differed by a median of 0.012 eV (28% of it), and for one in ten by over 0.04 eV, or more than its own size. Between two shapes of cell, for 120 donors and acceptors in r²SCAN, the dopant's effect on the Fermi level differed by a median of 0.006 eV (2% of its depth), and for one in ten by over 0.04 eV (9%). Its effect on the mass differed by under 4% of the mass for nine in ten. ", "r²SCAN, a meta-GGA": {"k_mesh": "3×3×3, through Γ", "spin": "It was started with a moment, and the array's moments are all parallel. An edge's level is the two spins' mean.", "outcome": "Each dopant gives 2 free electrons to the host's conduction band, or 1.8×10²¹ cm⁻³.", "moment_bohr_magnetons": {"cell": 2.02, "in_the_dopant's_sphere": 1.64, "in_its_neighbours'": 0.16}, "undoped_gap_eV": 1.232, "gap_change_eV": -0.028, "conduction_edge": {"shift_eV": -0.043, "weight_kept_percent": 98, "on_the_dopant_percent": 1.3, "minority_spin_over_majority_eV": 0.021}, "valence_edge": {"shift_eV": -0.014, "weight_kept_percent": 84, "on_the_dopant_percent": 0.2, "minority_spin_over_majority_eV": 0.003}, "free_electrons": {"with_the_dopant": {"fermi_level_above_the_conduction_edge_eV": 1.441, "fermi_level_above_the_valence_edge_eV": 2.645, "absorption_edge's_rise_eV": 1.584, "optical_mass_in_electron_masses": 0.542, "unscreened_plasma_energy_eV": 2.12}, "undoped_in_a_uniform_background": {"gap_change_eV": -0.037, "fermi_level_above_the_conduction_edge_eV": 1.481, "absorption_edge's_rise_eV": 1.618, "optical_mass_in_electron_masses": 0.522, "unscreened_plasma_energy_eV": 2.16}, "undoped_with_rigid_bands": {"fermi_level_above_the_conduction_edge_eV": 1.471, "absorption_edge's_rise_eV": 1.645, "optical_mass_in_electron_masses": 0.523, "optical_mass_by_axis": {"across c": 0.53, "along c": 0.509}, "unscreened_plasma_energy_eV": 2.16, "states_at_the_fermi_level_per_eV_cm3": 2.6e+21}, "rigid_bands'_change_with_spin_orbit_coupling": {"fermi_level's_depth_eV": 0.0, "optical_mass_percent": 0}}, "band_at_the_fermi_surface": {"slope_over_the_undoped_band's": 0.96, "with_only_the_seven_nearest_put_down_to_the_array": 0.96, "with_the_array's_own_slowing": 0.95, "weight_kept_percent": 95, "on_the_dopant_percent": 1.7, "mostly_in_its_shell": "d", "on_the_replaced_atom_when_undoped_percent": 0.9}, "scattering_potential_for_electrons_eV_ang3": 21.0, "impurity_bands_in_the_gap": [{"spin": "majority", "mean_eV": 0.9, "range_eV": [0.9, 0.91], "filled_percent": 100, "on_the_dopant_percent": 69, "on_its_neighbours_percent": 20, "can_hold_electrons": 2}], "dopant's_own_levels": [{"shell": "d", "lies": "in the gap", "spin": "majority", "mean_eV": 0.9, "range_eV": [0.9, 0.91], "filled_percent": 100, "on_the_dopant_percent": 69}, {"shell": "d", "lies": "in the conduction band", "spin": "majority", "mean_eV": 3.12, "range_eV": [3.0, 3.18], "filled_percent": 0, "on_the_dopant_percent": 48}, {"shell": "d", "lies": "in the conduction band", "spin": "minority", "mean_eV": 3.17, "range_eV": [3.14, 3.2], "filled_percent": 0, "on_the_dopant_percent": 67}, {"shell": "d", "lies": "in the conduction band", "spin": "minority", "mean_eV": 3.22, "range_eV": [3.19, 3.49], "filled_percent": 0, "on_the_dopant_percent": 71}, {"shell": "d", "lies": "in the conduction band", "spin": "majority", "mean_eV": 3.36, "range_eV": [3.18, 3.7], "filled_percent": 0, "on_the_dopant_percent": 51}, {"shell": "d", "lies": "in the conduction band", "spin": "minority", "mean_eV": 3.93, "range_eV": [3.74, 4.23], "filled_percent": 0, "on_the_dopant_percent": 49}], "energies_looked_at_eV": [-1.2, 4.7], "notes": ["The dopant's effect on the Fermi level's depth is uncertain, as another method's note shows."]}, "TASK, a meta-GGA made for band gaps": {"k_mesh": "3×3×3, through Γ", "spin": "It was started with a moment, and the array's moments are all parallel. An edge's level is the two spins' mean.", "outcome": "Each dopant gives 2 free electrons to the host's conduction band, or 1.8×10²¹ cm⁻³.", "moment_bohr_magnetons": {"cell": 2.27, "in_the_dopant's_sphere": 1.9, "in_its_neighbours'": 0.04}, "undoped_gap_eV": 2.066, "gap_change_eV": -0.071, "conduction_edge": {"shift_eV": -0.088, "weight_kept_percent": 98, "on_the_dopant_percent": 1.4, "minority_spin_over_majority_eV": 0.051}, "valence_edge": {"shift_eV": -0.017, "weight_kept_percent": 85, "on_the_dopant_percent": 0.2, "minority_spin_over_majority_eV": 0.005}, "free_electrons": {"with_the_dopant": {"fermi_level_above_the_conduction_edge_eV": 1.38, "fermi_level_above_the_valence_edge_eV": 3.375, "absorption_edge's_rise_eV": 1.483, "optical_mass_in_electron_masses": 0.535, "unscreened_plasma_energy_eV": 2.13}, "undoped_in_a_uniform_background": {"gap_change_eV": -0.093, "fermi_level_above_the_conduction_edge_eV": 1.419, "absorption_edge's_rise_eV": 1.505, "optical_mass_in_electron_masses": 0.503, "unscreened_plasma_energy_eV": 2.2}, "undoped_with_rigid_bands": {"fermi_level_above_the_conduction_edge_eV": 1.4, "absorption_edge's_rise_eV": 1.58, "optical_mass_in_electron_masses": 0.505, "optical_mass_by_axis": {"across c": 0.513, "along c": 0.491}, "unscreened_plasma_energy_eV": 2.19, "states_at_the_fermi_level_per_eV_cm3": 2.5e+21}}, "band_at_the_fermi_surface": {"slope_over_the_undoped_band's": 0.95, "with_only_the_seven_nearest_put_down_to_the_array": 0.94, "with_the_array's_own_slowing": 0.93, "weight_kept_percent": 92, "on_the_dopant_percent": 3.4, "mostly_in_its_shell": "d", "on_the_replaced_atom_when_undoped_percent": 0.9}, "scattering_potential_for_electrons_eV_ang3": 34.0, "impurity_bands_in_the_gap": [{"spin": "majority", "mean_eV": 1.17, "range_eV": [1.17, 1.17], "filled_percent": 100, "on_the_dopant_percent": 70, "on_its_neighbours_percent": 20, "can_hold_electrons": 2}], "dopant's_own_levels": [{"shell": "d", "lies": "in the gap", "spin": "majority", "mean_eV": 1.17, "range_eV": [1.17, 1.17], "filled_percent": 100, "on_the_dopant_percent": 70}, {"shell": "d", "lies": "in the conduction band", "spin": "majority", "mean_eV": 3.44, "range_eV": [3.25, 3.48], "filled_percent": 10, "on_the_dopant_percent": 63}, {"shell": "d", "lies": "in the conduction band", "spin": "majority", "mean_eV": 3.77, "range_eV": [3.61, 4.0], "filled_percent": 0, "on_the_dopant_percent": 50}, {"shell": "d", "lies": "in the conduction band", "spin": "minority", "mean_eV": 3.98, "range_eV": [3.92, 4.08], "filled_percent": 0, "on_the_dopant_percent": 73}, {"shell": "d", "lies": "in the conduction band", "spin": "minority", "mean_eV": 4.92, "range_eV": [4.69, 5.35], "filled_percent": 0, "on_the_dopant_percent": 57}], "energies_looked_at_eV": [-1.2, 5.5], "notes": ["The dopant's effect on the Fermi level's depth is uncertain. Against the uniform background it's -0.04 eV by the sampled k-points, but -0.16 eV by the two cells' own k-meshes, of a depth of 1.38 eV."]}, "LAK, a meta-GGA made for gaps and bonding": {"k_mesh": "3×3×3, through Γ", "spin": "It was started with a moment, and the array's moments are all parallel. An edge's level is the two spins' mean.", "outcome": "Each dopant gives 2 free electrons to the host's conduction band, or 1.8×10²¹ cm⁻³.", "moment_bohr_magnetons": {"cell": 2.03, "in_the_dopant's_sphere": 1.67, "in_its_neighbours'": 0.16}, "undoped_gap_eV": 1.462, "gap_change_eV": -0.013, "conduction_edge": {"shift_eV": -0.027, "weight_kept_percent": 98, "on_the_dopant_percent": 1.3, "minority_spin_over_majority_eV": 0.021}, "valence_edge": {"shift_eV": -0.014, "weight_kept_percent": 84, "on_the_dopant_percent": 0.2, "minority_spin_over_majority_eV": 0.003}, "free_electrons": {"with_the_dopant": {"fermi_level_above_the_conduction_edge_eV": 1.403, "fermi_level_above_the_valence_edge_eV": 2.852, "absorption_edge's_rise_eV": 1.561, "optical_mass_in_electron_masses": 0.542, "unscreened_plasma_energy_eV": 2.12}, "undoped_in_a_uniform_background": {"gap_change_eV": -0.015, "fermi_level_above_the_conduction_edge_eV": 1.442, "absorption_edge's_rise_eV": 1.601, "optical_mass_in_electron_masses": 0.519, "unscreened_plasma_energy_eV": 2.16}, "undoped_with_rigid_bands": {"fermi_level_above_the_conduction_edge_eV": 1.437, "absorption_edge's_rise_eV": 1.611, "optical_mass_in_electron_masses": 0.52, "optical_mass_by_axis": {"across c": 0.526, "along c": 0.508}, "unscreened_plasma_energy_eV": 2.16, "states_at_the_fermi_level_per_eV_cm3": 2.6e+21}}, "band_at_the_fermi_surface": {"slope_over_the_undoped_band's": 0.96, "with_only_the_seven_nearest_put_down_to_the_array": 0.96, "with_the_array's_own_slowing": 0.95, "weight_kept_percent": 95, "on_the_dopant_percent": 1.9, "mostly_in_its_shell": "d", "on_the_replaced_atom_when_undoped_percent": 0.9}, "scattering_potential_for_electrons_eV_ang3": 20.0, "impurity_bands_in_the_gap": [{"spin": "majority", "mean_eV": 0.77, "range_eV": [0.77, 0.77], "filled_percent": 100, "on_the_dopant_percent": 67, "on_its_neighbours_percent": 21, "can_hold_electrons": 2}], "dopant's_own_levels": [{"shell": "d", "lies": "in the gap", "spin": "majority", "mean_eV": 0.77, "range_eV": [0.77, 0.77], "filled_percent": 100, "on_the_dopant_percent": 67}, {"shell": "d", "lies": "in the conduction band", "spin": "majority", "mean_eV": 3.17, "range_eV": [3.01, 3.23], "filled_percent": 0, "on_the_dopant_percent": 55}, {"shell": "d", "lies": "in the conduction band", "spin": "minority", "mean_eV": 3.31, "range_eV": [3.26, 3.34], "filled_percent": 0, "on_the_dopant_percent": 65}, {"shell": "d", "lies": "in the conduction band", "spin": "majority", "mean_eV": 3.51, "range_eV": [3.23, 3.86], "filled_percent": 0, "on_the_dopant_percent": 47}, {"shell": "d", "lies": "in the conduction band", "spin": "minority", "mean_eV": 3.81, "range_eV": [3.33, 4.42], "filled_percent": 0, "on_the_dopant_percent": 57}], "energies_looked_at_eV": [-1.1, 4.9], "notes": ["The dopant's effect on the Fermi level's depth is uncertain. Against the uniform background it's -0.04 eV by the sampled k-points, but -0.07 eV by the two cells' own k-meshes, of a depth of 1.40 eV."]}, "no_result": {"HSE06": "It wasn't run in this cell."}, "agreement": "The methods agree on the number of free carriers. At the undoped lattice the gap narrows in r²SCAN, TASK and LAK. Against the rigid bands', the optical mass changes by no more than 8% in r²SCAN, TASK and LAK."}, "run_times": ["PBEsol relaxation of a doped cell in VASP, 6 runs (72 atoms): 856 to 2,028 s each on 16 vCPUs (AMD EPYC).", "PBEsol relaxation of a doped cell in VASP, 8 runs (32 to 72 atoms): 86 to 1,129 s each on 8 vCPUs (AMD EPYC, Intel Xeon).", "r²SCAN relaxation of a doped cell in VASP, 15 runs (32 to 96 atoms): 792 to 10,912 s each on 32 vCPUs (AMD EPYC, Intel Xeon).", "r²SCAN relaxation of a doped cell in VASP, 2 runs (32 atoms): 1,599 to 1,951 s each on 16 vCPUs (Intel Xeon).", "r²SCAN bands of the doped cell in VASP (96 atoms): 1,978 s on 32 vCPUs (AMD EPYC).", "r²SCAN bands of the undoped cell in VASP (96 atoms): 672 s on 32 vCPUs (AMD EPYC).", "r²SCAN bands of the undoped cell with carriers in a uniform background in VASP (96 atoms): 1,042 s on 32 vCPUs (AMD EPYC).", "TASK bands of the doped cell in VASP (96 atoms): 1,363 s on 32 vCPUs (AMD EPYC).", "TASK bands of the undoped cell in VASP (96 atoms): 1,101 s on 32 vCPUs (AMD EPYC).", "TASK bands of the undoped cell with carriers in a uniform background in VASP (96 atoms): 1,114 s on 32 vCPUs (AMD EPYC).", "LAK bands of the doped cell in VASP (96 atoms): 1,892 s on 32 vCPUs (AMD EPYC).", "LAK bands of the undoped cell in VASP (96 atoms): 741 s on 32 vCPUs (AMD EPYC).", "LAK bands of the undoped cell with carriers in a uniform background in VASP (96 atoms): 1,429 s on 32 vCPUs (AMD EPYC).", "r²SCAN stress of the doped cell in VASP (96 atoms): 2,473 s on 32 vCPUs (Intel Xeon).", "r²SCAN stress of the undoped cell in VASP (96 atoms): 1,824 s on 32 vCPUs (AMD EPYC)."]}